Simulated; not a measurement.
{"formula": "Sr2MnO4", "space_group": "I4/mmm", "property": "band gap and magnetic moments under pressure", "method": {"name": "r²SCAN+U (U = 1.7 eV on Mn), from cells of slightly less and more volume with the shape and atoms relaxed, at 0 K", "program": "dft", "known_error": "In our tests of r²SCAN on nine mostly stiff crystals without moments, the gap's dE/d ln V was on average 1.0 eV from the measured one and its dE/dP 7 meV per GPa, though a soft crystal's error per GPa can be many times that, and those tests say nothing of a magnet's slopes."}, "notes": ["The remaining notes are on the crystal's structure and ground state.", "In our tests on oxides, the gap in r²SCAN with a U missed measured ones by 0.5 eV on average, and was about as often too wide as too narrow.", "r²SCAN+U can choose the wrong magnetic order, or give one to a crystal that really has none."], "structure": {"cell": {"a": 3.789, "c": 12.494}, "sites": [["Sr", "4e", 0, 0, 0.3557], ["Mn", "2a", 0, 0, 0], ["O", "4c", 0, 0.5, 0], ["O", "4e", 0, 0, 0.1554]], "relaxed_in": "r²SCAN+U (U = 1.7 eV on Mn)", "starting_structure": "a measured one from the Crystallography Open Database"}, "values": {"gap_slope_with_pressure_meV_per_GPa": 32.6, "gap_slope_with_log_volume_eV": -4.49, "least_direct_gap_slope_with_log_volume_eV": -4.49, "log_moment_slope_with_log_volume": 0.42, "hydrostatic_bulk_modulus_GPa": 138}, "measured": ["Measured: bulk modulus 129 GPa (layered perovskite, quoted from earlier high-pressure experiment)."], "ground_state": {"method": "r²SCAN+U", "program": "dft", "energy_above_hull_meV_per_atom": 0, "band_gap_eV": 1.22, "magnetic_order": "antiferromagnetic"}, "notes_on_the_results": {"notes": ["With 2% less and more volume (steps of 0.02 in ln V), and the shape and atoms relaxed, in the same magnetic order, the pressure changes by +2.89 and −2.61 GPa, which is a bulk modulus of 138 GPa. Each 1% of volume changes a by 0.32% and c by 0.36%.", "The r²SCAN+U gap changes by +91 meV when squeezed and by −88 meV when stretched, so dE/d ln V is −4.49 eV and dE/dP is 32.6 meV per GPa.", "The gap stays direct, so the least direct gap has nearly the same slope.", "The integral of the spin density's size, which is 0.46 μB per atom, changes by −0.83% when squeezed and by +0.85% when stretched, so d ln m/d ln V is 0.42."]}, "run_times": {"this_property": ["r²SCAN+U relaxation in a fixed cell, 6 runs (14 atoms, 200 k-points, spin-polarised): from 10 s (1 step) to 15 s (4 steps) on 16 vCPUs (AMD EPYC), summing to 73 s.", "r²SCAN+U single point with band energies, 3 runs (14 atoms, 200 k-points, bands at 47 k-points, spin-polarised): 10 to 11 s each on 16 vCPUs (AMD EPYC), summing to 32 s.", "Together these used 28 vCPU-minutes."]}}